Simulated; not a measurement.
{"formula": "Sn2GeBr6", "space_group": "P-3m1", "property": "relaxed structure and formation energy", "method": {"name": "r²SCAN+rVV10", "program": "dft", "known_error": "On layered crystals in our tests, it missed measured formation enthalpies by 0.08 eV per atom and volumes by 1.9% on average. Its competing phases and elements may have used any of our builds. Put on one zero, their energies agreed within 0.13 meV per atom in nine of ten, but about one magnetic run in fifty ended in another state."}, "notes": ["The values with spin–orbit coupling rest on a further run, with no atom moved. All the others leave it out.", "The hull is built from a list of measured and predicted phases of these elements, in the same method. Most of those were relaxed by a learned potential and then loosely by DFT, which in a few left the potential's cell as it was.", "A label such as Br1 counts that element's sites, in the structure's order.", "Through its 6 Br, Sn shares edges with 6 Sn. Through its 6 Br, Ge shares edges with 6 Ge.", "Our list of phases has no other structure of this formula, so none was compared.", "The gap of a halide in r²SCAN+rVV10 is typically 25 to 35% too narrow, by our tests."], "values": {"formation_energy_eV_per_atom": -0.691, "energy_above_hull_meV_per_atom": 51, "cohesive_energy_eV_per_atom": 2.9, "band_gap_eV": 1.92, "gap_is_direct": true, "least_direct_gap_eV": 1.92, "density_g_per_cm3": 4.52, "volume_Å3_per_atom": 32.24, "magnetic_order": "none", "formation_energy_with_spin_orbit_eV_per_atom": -0.682, "band_gap_with_spin_orbit_eV": 1.89, "least_direct_gap_with_spin_orbit_eV": 1.89, "dimensions_of_bonding": 2, "is_polar": false, "nearest_neighbours_Å": {"Ge–Br": 2.85, "Sn–Br": 2.98}, "neighbours": {"Sn": "6 Br at 2.98 Å [SnBr₆ octahedron]", "Ge": "6 Br at 2.85 Å [GeBr₆ octahedron, angles 86 to 94°]", "Br1": "3 Sn at 2.98 Å", "Br2": "3 Ge at 2.85 Å", "Br3": "3 Sn at 2.98 Å"}, "lowest_mixture_of_other_formulas": [{"formula": "SnBr2", "space_group": "Pnma", "share_of_atoms": 0.667, "formation_energy_eV_per_atom": -0.832, "structure_is_from": "the Materials Project"}, {"formula": "GeBr2", "space_group": "P2_1/c", "share_of_atoms": 0.333, "formation_energy_eV_per_atom": -0.563, "structure_is_from": "the Materials Project"}], "energy_above_that_mixture_meV_per_atom": 51}, "structure": {"cell": {"a": 4.184, "c": 19.142}, "sites": [["Sn", "2d", "1/3", "2/3", 0.3293], ["Ge", "1a", 0, 0, 0], ["Br", "2c", 0, 0, 0.2383], ["Br", "2d", "1/3", "2/3", 0.079], ["Br", "2d", "1/3", "2/3", 0.5797]], "relaxed_in": "r²SCAN+rVV10", "before_relaxation": {"source": "a calculated one from the Open Quantum Materials Database", "space_group": "P-3m1", "cell": {"a": 4.276, "c": 21.599}, "sites": [["Sn", "2d", "1/3", "2/3", 0.3318], ["Ge", "1a", 0, 0, 0], ["Br", "2c", 0, 0, 0.2518], ["Br", "2d", "1/3", "2/3", 0.0696], ["Br", "2d", "1/3", "2/3", 0.5884]]}}, "notes_on_the_results": {"notes": ["DFT reaches this structure both by itself and after a learned potential has taken the relaxation's first steps. No distortion of lower symmetry was looked for, except any that an order of spins or orbitals brings, so the crystal may be unstable against one.", "The strongest bonds, judged by their lengths, form layers, and the shortest contact between those is Br–Br at 3.89 Å.", "The formation energy is relative to grey Sn, diamond Ge and solid Br₂.", "No moments survive from a start with parallel spins.", "The band gap is direct, at A."]}, "run_times": {"relaxation_and_ground_state": ["The learned potential PET-MAD, first guess at the structure, which DFT may not use (9 atoms): 17 s on 4 vCPUs (AMD EPYC).", "r²SCAN+rVV10 single point, 3 runs (9 atoms): from 5 s (25 k-points) to 14 s (36 k-points, spin-polarised) on 4 vCPUs (Intel Xeon), summing to 33 s.", "r²SCAN+rVV10 relaxation, 3 runs (9 atoms): from 13 s (25 k-points, 5 steps) to 16 s (36 k-points, 6 steps) on 4 vCPUs (Intel Xeon), summing to 42 s.", "r²SCAN+rVV10 relaxation (9 atoms, 162 k-points, 2 steps): 4 s on 16 vCPUs (AMD EPYC).", "r²SCAN+rVV10 single point with band energies, 2 runs (9 atoms, 36 k-points): 10 s (bands at 19 k-points) and 19 s (bands at 50 k-points) on 4 vCPUs (Intel Xeon).", "r²SCAN+rVV10+SOC single point with band energies (9 atoms, 25 k-points, bands at 10 k-points): 4 s on 16 vCPUs (AMD EPYC).", "Together these used 10 vCPU-minutes."]}}